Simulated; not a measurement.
{"formula": "CsRhCdH6", "space_group": "P312", "property": "Bader charges", "method": {"name": "r²SCAN, with Bader's analysis of the density", "program": "our DFT code", "known_error": "In our tests on over 100 crystals, our DFT code's and VASP's mean charges of an element differed by 0.01 e in the median, and by about 0.3 e at most, in perchlorates, where our DFT code's match a calculation with all the electrons."}, "notes": ["A Bader charge is not an oxidation state: in a salt it's usually smaller, and in an alloy it also counts how the atoms share the space.", "Our own script averages the atoms' charges, and gives any maximum of the density on a bond between two like atoms of a non-metal or metalloid to those atoms.", "The remaining notes are on the crystal's structure and ground state.", "The gap in r²SCAN is typically 20 to 30% too narrow, by our tests."], "values": {"mean_charges_e": {"Cs": 0.84, "Rh": 0.18, "Cd": 0.87, "H": -0.32}, "mean_basin_volumes_Å3": {"Cs": 40.1, "Rh": 18.1, "Cd": 19.7, "H": 8.8}}, "structure": {"cell": {"a": 4.9, "c": 6.475}, "sites": [["Cs", "1a", 0, 0, 0], ["Rh", "1d", "1/3", "2/3", 0.5], ["Cd", "1f", "2/3", "1/3", 0.5], ["H", "6l", 0.0703, 0.3971, 0.3432]], "relaxed_in": "r²SCAN", "starting_structure": "a calculated one from the Alexandria database"}, "ground_state": {"method": "r²SCAN", "program": "our DFT code", "energy_above_hull_meV_per_atom": 0, "magnetic_order": "none"}, "notes_on_the_results": {"notes": ["The basins leave out 3% of the cell, where the density is under 0.001 electrons per bohr³."]}, "run_times": {"this_property": ["Our DFT code, r²SCAN single point with Bader charges (9 atoms, 294 k-points): 22 s on 4 vCPUs (Intel Xeon)."]}}